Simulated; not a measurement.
{"formula": "YFeO3", "space_group": "Pnma", "property": "relaxed structure and ground state", "method": {"name": "r²SCAN+U (U = 2.5 eV on Fe)", "program": "dft", "in_general": "The crystal is relaxed with density functional theory in a plane-wave PAW code, using r²SCAN+U, with spin. That is r²SCAN, a meta-GGA functional, with Dudarev's U of 1.4 eV on Ti, 1 eV on V, 1 eV on Cr, 1.7 eV on Mn, 2.5 eV on Fe, 2.3 eV on Co, 2.4 eV on Ni, 2.7 eV on Mo and 3 eV on W. DFT starts from a learned potential's guess (PET-MAD or PET-OMat) where that lies near the starting structure, and from the starting structure too where the guess goes far. A few collinear magnetic orders are tried wherever a moment survives, and the relaxation keeps the starting symmetry unless such an order, or an order of the orbitals, lowers it. All this is at 0 K, for perfectly ordered crystals, without zero-point energy, spin–orbit coupling or long-range dispersion forces. Each U acts on the metal's d orbitals, made orthogonal to its neighbours' orbitals. Shinagawa et al. fitted the values to oxides' enthalpies and cathodes' voltages (2026, arXiv:2611.35542), and we refitted V's and Fe's to measured enthalpies, since theirs act on other orbitals and are too strong on these. With a U the d electrons can settle in several states. So where a magnetic ion's electrons have a choice of orbitals, or a magnet has little or no gap, the DFT code searches for the lowest state within the cell. Where its orbitals have less symmetry than the crystal, the atoms are free to follow. Bonding puts some charge into orbitals that are formally empty, most often under 0.4 of an electron for each orbital and spin, but up to about 0.75 in those that point at the anions around trivalent or tetravalent Mn or Ni. So a d shell's printed occupations add up to more than its ion's count, by about 0.3 for a divalent ion in an oxide, 1 for a trivalent one, 2 for a tetravalent one, and 2 to 4.5 where it is formally empty.", "caveats": ["The reference energies of O₂, F₂, Cl₂ and each metal with a U, and most values of U, were fitted to measured formation enthalpies, which may have included this crystal's.", "Iron's U was chosen here to suit measured enthalpies, one measured voltage and the measured band gap of Fe₂O₃."]}, "values": {"volume_Å3_per_atom": 11.29, "density_g_per_cm3": 5.67, "formation_energy_eV_per_atom": -2.871, "band_gap_eV": 2.69, "least_direct_gap_eV": 2.69, "magnetic_order": "antiferromagnetic", "net_spin_moment_μB_per_formula_unit": 0.0, "largest_atomic_spin_moment_μB": 3.94}, "structure": {"cell": {"a": 5.601, "b": 7.629, "c": 5.285}, "sites": [["Y", "4c", 0.0687, 0.25, 0.4811], ["Fe", "4a", 0, 0, 0], ["O", "4c", 0.459, 0.25, 0.6127], ["O", "8d", 0.1958, 0.558, 0.6929]], "relaxed_in": "r²SCAN+U (U = 2.5 eV on Fe)", "starting_structure": "a measured one from the Crystallography Open Database", "before_relaxation": {"space_group": "Pnma", "cell": {"a": 5.588, "b": 7.595, "c": 5.274}, "sites": [["Y", "4c", 0.0685, 0.25, 0.4821], ["Fe", "4a", 0, 0, 0], ["O", "4c", 0.4603, 0.25, 0.6104], ["O", "8d", 0.1954, 0.5567, 0.6922]]}}, "measured": ["Measured at an unlisted temperature: a = 5.588 Å, b = 7.595 Å and c = 5.274 Å (Acta Crystallographica B, 1995; COD 2101386). The relaxed volume is 0.9% larger. In the measured cell, the relaxed fractional coordinates put every atom within 0.02 Å of its measured place."], "notes_on_the_results": {"notes": ["Relaxed YFeO₃: space group Pnma, 20 atoms in the primitive cell, 11.29 Å³ per atom, 5.67 g/cm³", "Neighbours: Y has 8 O at 2.23 to 2.70 Å [1 more O at 3.20 Å]. Fe has 6 O (4 at 2.01 and 2 at 2.03 Å) [FeO₆ octahedron]. O1 has 2 Fe at 2.01 Å (143° apart) and 2 Y at 2.23 and 2.29 Å. O2 has 2 Fe at 2.01 and 2.03 Å (145° apart) and 3 Y (1 at 2.28, 1 at 2.49 and 1 at 2.70 Å). The shortest Y–Fe distance is 3.08 Å, Y–Y 3.72 Å and Fe–Fe 3.81 Å.", "Formation energy: −2.871 eV per atom, from hcp Y (space group P6_3/mmc, ferromagnetic in r²SCAN, unlike the real metal; the moments lower it by about 40 meV per atom), Fe's fitted energy and O₂'s fitted energy.", "Magnetism: antiferromagnetic, with no net moment. Spins are opposed in all of the Fe–Fe pairs at 3.81 Å and in all at 3.85 Å. The spins form alternating (110) layers, 2.3 Å apart. The pairs that O bridges at over 140° are Fe–O–Fe at 3.81 Å (143°) and 3.85 Å (145°), all opposed. The moments within atomic spheres, whose radii are about 0.4 of each atom's shortest bond and so grow with it, are Fe ±3.94 μB.", "This is the lowest state found from 18 collinear starts. On the structure relaxed from parallel spins, rougher runs with fewer k-points give the states these energies in meV per Fe, by the share of Fe–Fe pairs that are opposed: this order (all at 3.82 Å, all at 3.86 Å and none at 5.30 Å), −201; half at 3.82 Å, all at 3.86 Å and none at 5.30 Å, −172; none at 3.82 Å, all at 3.86 Å and none at 5.30 Å, −143; all at 3.82 Å, half at 3.86 Å and none at 5.30 Å, −138; parallel, 0. With each relaxed and with the full k-points, this state lies 206 meV per Fe below parallel spins. The list leaves out further states, from −137 up.", "Occupations of the d shells' natural orbitals, out of 1 for each spin, with U = 2.5 eV on Fe: Fe, majority 1.00 × 3, 0.99 × 2 and minority 0.28, 0.27, 0.10, 0.09 × 2.", "Band gap (r²SCAN+U): 2.69 eV, direct, at the zone-boundary point k = (0, 0.5, 0.5). Here k is in the reciprocal axes of the conventional cell."]}, "run_times": {"this_calculation": ["r²SCAN+U single point, 18 runs: from 6 s (20 atoms, 36 k-points, light settings) to 3.4 min (20 atoms, 54 k-points, spin-polarised) on 4 vCPUs (AMD EPYC), summing to 13 min.", "r²SCAN+U single point, 7 runs (spin-polarised): from 6 s (20 atoms, 36 k-points, light settings) to 31 s (40 atoms, 16 k-points, light settings) on 16 vCPUs, summing to 2.2 min.", "r²SCAN+U relaxation, 3 runs (20 atoms, spin-polarised): from 44 s (36 k-points, 6 steps) to 1.7 min (54 k-points, 8 steps) on 16 vCPUs, summing to 3.4 min.", "r²SCAN+U search for the lowest filling of the orbitals (20 atoms, 18 k-points, spin-polarised, light settings): 74 s on 4 vCPUs (Intel Xeon).", "r²SCAN+U single point with band energies, 2 runs (20 atoms, 180 k-points, spin-polarised): 30 s (bands at 102 k-points) and 40 s (bands at 5 k-points) on 16 vCPUs.", "Together these used 2.8 vCPU-hours."]}}